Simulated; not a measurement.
{"formula": "C12H18Dy2N2NiO20", "space_group": "P-1", "property": "relaxed structure and formation energy", "method": {"name": "r²SCAN+U+rVV10 (U = 2.4 eV on Ni)", "program": "our DFT code", "known_error": "On molecular and organic crystals with hydrogen in our tests, none with a Hubbard U, it put 14 formation energies 0.1 eV per atom below their measured enthalpies, and made volumes 5% too small, on average. Its competing phases and elements may have used any of our builds. Put on one zero, their energies agreed within 0.13 meV per atom in nine of ten, but about one magnetic run in fifty ended in another state."}, "notes": ["The hull is built from a list of measured and predicted phases of these elements, in the same method. Most of those were relaxed by a learned potential and then loosely by DFT, which in a few left the potential's cell as it was.", "The energies of the metals with a U, and of O₂, F₂ and Cl₂, each have a shift that is fitted to measured formation enthalpies.", "The formation energy leaves out zero-point energy, which matters with so much hydrogen, and in our tests those of compounds rich in N–H bonds lay 0.06 to 0.19 eV per atom below their measured enthalpies.", "An organic compound can lie far above the hull and still keep, since its bonds change only over high barriers.", "The groups are judged by their atoms' distances, and leave out bonds to metals.", "A label such as H1 counts that element's sites, in the structure's order.", "Our list of phases has no other structure of this formula, so none was compared.", "Dy is calculated as trivalent, with its 4f electrons held in the core, so their moment and levels are left out. Its PAW file is pslibrary's, regenerated with an added f projector that was set by agreement with VASP.", "Holding 4f in the core leaves false steps in formation energy from one lanthanide to the next. In our tests against measurement, and relative to La₂O₃, the sesquioxides in plain r²SCAN are bound too weakly by 0.4 eV for each Pr, 0.25 for Nd and 0.1 for Sm, and too strongly by up to 0.1 for Tb to Er and 0.2 for Tm. Gd's and Lu's, with 4f in the valence, are 0.15 and 0.2 too weak on that scale. The steps are smaller in alloys. The energy above the hull mostly cancels these steps. A frozen 4f shell overstates the lanthanides' contraction. In our r²SCAN tests against measured cells, insulators' volumes were typically 2% too large with Pr or Nd and 1 to 2% too small with Dy to Tm, against 0.5% too large with Y, La or Lu.", "In our tests on oxides of divalent Mn or Ni, the gap in r²SCAN with a U was mostly too narrow, by up to 1.8 eV.", "r²SCAN+U+rVV10 can choose the wrong magnetic order, or give one to a crystal that really has none."], "caution": "Some of these results are doubtful; see the notes after them.", "structure": {"cell": {"a": 7.282, "b": 8.289, "c": 9.703, "alpha": 80.05, "beta": 84.28, "gamma": 84.54}, "sites": [["N", "2i", 0.098, 0.056, 0.1779], ["H", "2i", 0.0102, 0.9843, 0.3949], ["H", "2i", 0.1184, 0.1764, 0.1725], ["H", "2i", 0.1508, 0.8851, 0.7057], ["H", "2i", 0.1597, 0.3556, 0.3186], ["H", "2i", 0.2505, 0.2496, 0.4478], ["H", "2i", 0.2728, 0.8717, 0.2942], ["H", "2i", 0.3829, 0.0446, 0.2074], ["H", "2i", 0.3837, 0.7183, 0.8788], ["H", "2i", 0.4567, 0.3213, 0.2404], ["Dy", "2i", 0.3131, 0.4017, 0.7894], ["Ni", "1a", 0, 0, 0], ["C", "2i", 0.0453, 0.9881, 0.708], ["C", "2i", 0.0584, 0.4614, 0.0612], ["C", "2i", 0.139, 0.1348, 0.7316], ["C", "2i", 0.2784, 0.9623, 0.1977], ["C", "2i", 0.348, 0.8676, 0.0807], ["C", "2i", 0.4083, 0.5474, 0.4757], ["O", "2i", 0.0204, 0.5446, 0.8164], ["O", "2i", 0.106, 0.1828, 0.8504], ["O", "2i", 0.2202, 0.4078, 0.0299], ["O", "2i", 0.2474, 0.8622, -0.0169], ["O", "2i", 0.2486, 0.2073, 0.6388], ["O", "2i", 0.2575, 0.271, 0.3455], ["O", "2i", 0.2745, 0.5533, 0.5665], ["O", "2i", 0.4102, 0.6109, 0.3484], ["O", "2i", 0.4247, 0.6458, 0.8104], ["O", "2i", 0.5077, 0.7963, 0.086]], "relaxed_in": "r²SCAN+U+rVV10 (U = 2.4 eV on Ni)", "before_relaxation": {"source": "a measured one from the Crystallography Open Database", "space_group": "P-1", "cell": {"a": 7.403, "b": 8.224, "c": 9.822, "alpha": 81.48, "beta": 81.71, "gamma": 83.25}, "sites": [["N", "2i", 0.0895, 0.054, 0.1765], ["H", "2i", 0.0188, 0.9637, 0.3738], ["H", "2i", 0.0929, 0.1652, 0.1697], ["H", "2i", 0.1301, 0.9041, 0.6862], ["H", "2i", 0.1731, 0.3794, 0.3668], ["H", "2i", 0.2389, 0.2226, 0.4217], ["H", "2i", 0.2827, 0.9197, 0.276], ["H", "2i", 0.3591, 0.0575, 0.1618], ["H", "2i", 0.3767, 0.6858, 0.866], ["H", "2i", 0.496, 0.3321, 0.2506], ["Dy", "2i", 0.3221, 0.3953, 0.7898], ["Ni", "1a", 0, 0, 0], ["C", "2i", 0.0435, 0.9979, 0.7071], ["C", "2i", 0.0542, 0.4618, 0.0594], ["C", "2i", 0.1453, 0.1325, 0.7357], ["C", "2i", 0.2733, 0.9739, 0.1823], ["C", "2i", 0.327, 0.8511, 0.0854], ["C", "2i", 0.4156, 0.5588, 0.486], ["O", "2i", 0.0288, 0.5355, 0.8213], ["O", "2i", 0.1418, 0.1586, 0.8569], ["O", "2i", 0.2106, 0.4006, 0.0281], ["O", "2i", 0.2229, 0.8345, 0.0004], ["O", "2i", 0.2286, 0.2208, 0.6389], ["O", "2i", 0.2344, 0.2898, 0.3474], ["O", "2i", 0.2905, 0.568, 0.5834], ["O", "2i", 0.4174, 0.6375, 0.3668], ["O", "2i", 0.4576, 0.6195, 0.8269], ["O", "2i", 0.4796, 0.7711, 0.0881]]}}, "values": {"formation_energy_eV_per_atom": -1.184, "energy_above_hull_meV_per_atom": 108, "band_gap_eV": 3.3, "gap_is_direct": true, "least_direct_gap_eV": 3.3, "density_g_per_cm3": 2.59, "volume_Å3_per_atom": 10.4, "magnetic_order_without_4f_moments": "ferromagnetic", "kind_of_order_is_decided_in_this_method": false, "net_moment_without_4f_moments_μB_per_formula_unit": 2.0, "covalent_groups_of_non_metals_per_formula_unit": {"C4H5NO4": 2, "H2O": 4, "C2O4": 2}, "dimensions_of_bonding": 3, "is_polar": false, "nearest_neighbours_Å": {"H–O": 0.97, "N–H": 1.01, "H–C": 1.09, "C–O": 1.25, "Ni–O": 2.05, "Dy–O": 2.25}, "neighbours": {"N": "1 H at 1.01 Å, 2 C at 1.47 Å (C–N–C 114°) and 1 Ni at 2.07 Å", "H1, H3, H6 and H7": "1 C at 1.09 Å", "H2": "1 N at 1.01 Å, facing 1 O at 2.30 Å (N–H···O 145°)", "H4, H5 and H8": "1 O at 0.97 to 0.98 Å, facing 1 O at 1.83 to 1.97 Å (O–H···O 149 to 177°)", "H9": "1 O at 0.99 Å, facing 1 O at 1.73 Å (O–H···O 174°)", "Dy": "8 O at 2.25 to 2.46 Å", "Ni": "4 O (2 at 2.05 and 2 at 2.06 Å) and 2 N at 2.07 Å [NiO₄N₂ octahedron, angles 80 to 100°]", "C1 and C4": "2 H at 1.09 Å (107 to 108° apart), 1 N at 1.47 Å and 1 C at 1.51 Å (N–C–C 111 to 114°)", "C2, C3, C5 and C6": "2 O at 1.25 to 1.28 Å (120 to 127° apart) and 1 C at 1.51 to 1.56 Å", "O1, O3, O5, O7, O8 and O10": "1 C at 1.25 to 1.26 Å and 1 Dy at 2.25 to 2.46 Å", "O2": "1 C at 1.28 Å, 1 Ni at 2.06 Å (C–O–Ni 111°) and 1 Dy at 2.43 Å", "O4": "1 C at 1.26 Å and 1 Ni at 2.05 Å (C–O–Ni 113°)", "O6": "2 H at 0.97 Å (107° apart)", "O9": "2 H at 0.98 and 0.99 Å (110° apart) and 1 Dy at 2.30 Å"}, "lowest_mixture_of_other_formulas": [{"formula": "NH4HCO3", "space_group": "Pccn", "share_of_atoms": 0.364, "formation_energy_eV_per_atom": -0.981, "structure_is_from": "the Materials Project"}, {"formula": "Dy(CO3)(OH)", "space_group": "P2_12_12_1", "share_of_atoms": 0.255, "formation_energy_eV_per_atom": -2.443, "structure_is_by_analogy": true}, {"formula": "H2O", "space_group": "R-3", "share_of_atoms": 0.164, "formation_energy_eV_per_atom": -1.085, "structure_is_from": "the Materials Project"}, {"formula": "C", "share_of_atoms": 0.127}, {"formula": "NiCO3", "space_group": "R-3c", "share_of_atoms": 0.091, "formation_energy_eV_per_atom": -1.495, "structure_is_from": "the Materials Project"}], "energy_above_that_mixture_meV_per_atom": 108}, "measured": ["Measured at 298 K: a = 7.403 Å, b = 8.224 Å, c = 9.822 Å, α = 81.48°, β = 81.71° and γ = 83.25° (Kong et al., CrystEngComm, 2008; COD 7202130). The relaxed volume is 1.8% smaller. In the measured cell, the relaxed fractional coordinates put the farthest atom 0.56 Å from its measured place. One C atom's nearest C in the measured crystal lies at 1.47 Å, and in the relaxed one those two lie 1.51 Å apart. Either the calculation or the measurement may be at fault, since published coordinates are often much less sure than the cell."], "notes_on_the_results": {"notes": ["DFT reaches this structure both by itself and after a learned potential has taken the relaxation's first steps. No distortion of lower symmetry was looked for, except any that an order of spins or orbitals brings, so the crystal may be unstable against one.", "Through its 8 O, Dy shares a corner with 1 Ni. Through its 2 N and 4 O, Ni shares corners with 2 Dy. That count leaves out C.", "The formation energy is relative to N₂ molecules, H₂ molecules, hcp Dy (taken without spin, though weak 5d moments would lower that metal by about 20 meV per atom in r²SCAN with 4f frozen), Ni's fitted energy, graphite and O₂'s fitted energy.", "The magnetic order is undecided, since the lowest states are too close to rank with confidence. The spins lie 7.3 Å or more apart and hardly couple, so they would be paramagnetic at all but the lowest temperatures.", "Occupations of the d shells' natural orbitals, out of 1 for each spin, with U = 2.4 eV on Ni: Ni, majority 1.00 × 4, 0.99 and minority 1.00, 0.99 × 2, 0.18, 0.13.", "The band gap is direct, at the zone-boundary point k = (0.5, 0, 0.5). Both edges of the gap belong to the majority spin. The conduction bands are as low at the zone-boundary point k = (0.5, 0.5, 0.5), to within 0.01 eV. Here k is in the reciprocal axes of the conventional cell."]}, "run_times": {"relaxation_and_ground_state": ["The learned potential PET-OMat, first guess at the structure, which DFT may not use (55 atoms): 19 s on 4 vCPUs (AMD EPYC).", "Our DFT code, r²SCAN+U+rVV10 single point, 17 runs: from 15 s (55 atoms, 18 k-points, light settings) to 32 s (110 atoms, 12 k-points, spin-polarised, light settings) on 16 vCPUs (AMD EPYC), summing to 6.6 min.", "Our DFT code, r²SCAN+U+rVV10 relaxation, 5 runs (spin-polarised): from 65 s (55 atoms, 12 k-points, 13 steps) to 2.5 min (110 atoms, 45 k-points, 2 steps) on 16 vCPUs (AMD EPYC), summing to 8.7 min.", "Our DFT code, r²SCAN+U+rVV10 single point with band energies, 2 runs (55 atoms, 90 k-points, spin-polarised): 56 s (bands at 53 k-points) and 60 s (bands at 95 k-points) on 16 vCPUs (AMD EPYC).", "Together these used 4.6 vCPU-hours."]}}